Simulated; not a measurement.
{"formula": "Tl2PaPuS4", "space_group": "P2/m", "property": "band gap", "method": {"name": "HSE06, without phonons or spin–orbit coupling", "program": "dft", "known_error": "We have no test on such magnets, and in our tests on four magnetic dioxides of actinides HSE06 missed the measured gap by 0.3 eV on average."}, "notes": ["Whether the gap is direct is judged in the zone of the magnetic cell, which is twice as large as the crystal's primitive cell and folds its bands.", "Spin–orbit coupling, which is left out, may narrow or close this gap.", "In our tests on 202 insulators with thallium, it took 0.15 eV off the gap in the median, and up to 1.0.", "HSE06 with spin–orbit coupling isn't set up here for magnets.", "The remaining notes are on the crystal's structure and ground state.", "Few compounds of Pa have been made, so a missing competing phase is likelier than usual.", "A partly filled 5f shell has several states in r²SCAN, and a calculation can end in one that is up to 0.1 eV per atom above the lowest, with another gap and another ranking of the magnetic orders.", "The ground state's moments on protactinium and plutonium are the spins alone, without the orbital moments that spin–orbit coupling brings. The real moments on protactinium and plutonium, and their order, may be quite different, or they may vanish.", "r²SCAN puts the filled 5f levels of protactinium and plutonium too high and the empty ones too low, which can close a gap.", "r²SCAN+rVV10 can give a metal moments that are too large, or that the real one lacks, and can choose the wrong order."], "caution": "Some of these results are doubtful; see the notes after them.", "structure": {"cell": {"a": 7.014, "b": 4.031, "c": 7.873, "beta": 107.11}, "sites": [["Tl", "1a", 0, 0, 0], ["Tl", "1e", 0.5, 0.5, 0], ["Pa", "1f", 0, 0.5, 0.5], ["Pu", "1g", 0.5, 0, 0.5], ["S", "2m", 0.2266, 0, 0.7015], ["S", "2n", 0.2564, 0.5, 0.2973]], "relaxed_in": "r²SCAN+rVV10", "starting_structure": "a calculated one from the Alexandria database"}, "values": {"band_gap_eV": 0.37, "gap_type": "direct", "least_direct_gap_eV": 0.37, "band_gap_with_spin_orbit_eV": null}, "ground_state": {"method": "r²SCAN+rVV10", "program": "dft", "energy_above_hull_meV_per_atom": 92, "band_gap_eV": 0.0, "band_gap_with_spin_orbit_eV": 0.0, "magnetic_order": "antiferromagnetic", "kind_of_order_is_decided_in_this_method": false}, "notes_on_the_results": {"notes": ["HSE06's state is the lower of two that were found with the d or f orbitals filled differently, by 24 meV per atom.", "The remaining notes are on the crystal's structure and ground state.", "The magnetic order is undecided, since the lowest states are too close to rank with confidence.", "Spin–orbit coupling takes the ground state's density of states at the Fermi level from 0.30 to 0.42 per eV per atom."]}, "run_times": {"this_property": ["HSE06 single point with band energies, 4 runs (16 atoms, 40 k-points, spin-polarised): from 16 min (bands at 7 k-points) to 32 min (bands at 6 k-points) on 32 vCPUs (Intel Xeon), summing to 89 min.", "PBEsol+U single point, 2 runs (16 atoms, 8 k-points, spin-polarised): 25 s to 4.4 min each on 4 vCPUs (Intel Xeon).", "PBEsol+U search for the lowest filling of the orbitals (16 atoms, 8 k-points, spin-polarised, light settings): 2.9 min on 4 vCPUs (Intel Xeon).", "Together these used 48 vCPU-hours."]}}